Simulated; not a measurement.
{"formula": "PbAl2O4", "space_group": "Ama2", "property": "spontaneous polarisation and its reversal", "method": {"name": "r²SCAN, by the Berry phase along a path from a relaxed non-polar structure, at 0 K", "program": "The DFT code, with our own scripts for that structure, the path, the branch and the barrier", "known_error": "In our tests on 22 ferroelectric phases, the polarisation at 0 K was typically 28% from the one measured at finite temperature and usually too high, by half or more in all five with barriers under 5 meV per atom. At worst it was 6.6 times the measured one in SrBi₂Ta₂O₉ and 3.5 times in Sn₂P₂S₆, or 1.9 and 2.3 times other published values, which we took up only after seeing those misses. No measurement tests the barrier or the field."}, "notes": ["The polarisation is the change from the reference, a non-polar structure halfway to the reversed crystal, on the one branch that the Berry phase follows over 7 points of a path from there to the crystal, which are interpolated and not relaxed. It is the charge that this route carries, and one that moves other atoms, or turns whole molecules, can give another size or the opposite sign.", "The reference was relaxed with its symmetry held, and is given with its own axes, origin and order of sites.", "The shifts of the crystal's sites run from the reference to the crystal, and are measured from the mean of the O atoms.", "The ideal field comes from the path's steepest slope of the energy against the polarisation, with the whole crystal turning over at once. Real crystals switch at far lower fields, by moving the walls between domains, if they don't break down first.", "Of six far references that were found, DFT was given only the two that a learned potential, PET-OMat, chose after relaxing each itself. No value here is the potential's.", "References were sought only in the crystal's primitive cell. An antipolar order that needs a larger cell wasn't tried, and could lie far lower, even below the crystal.", "Where a cation has a lone pair, as Pb, Bi and Sn can, r²SCAN can greatly overstate the polar distortion, as it did in PbTiO₃ and Sn₂P₂S₆.", "Beside a near reference, a far one is taken for the top of the polar well only where a firm path with a low barrier leads to it.", "The values leave out spin–orbit coupling.", "The remaining notes are on the crystal's structure and ground state.", "The gap in r²SCAN is typically 20 to 30% too narrow, by our tests.", "With spin–orbit coupling a gap in r²SCAN is usually too narrow, so it needn't be nearer the real one than the gap without."], "caution": "Some of these results are doubtful; see the notes after them.", "structure": {"cell": {"a": 8.467, "b": 9.252, "c": 5.084}, "sites": [["Pb", "4b", 0.25, 0.0299, 0], ["Al", "8c", 0.0542, 0.1718, 0.4687], ["O", "4a", 0, 0, 0.3588], ["O", "4b", 0.25, 0.1856, 0.3501], ["O", "8c", 0.0555, 0.1911, 0.8126]], "relaxed_in": "r²SCAN", "starting_structure": "a measured one from the Crystallography Open Database"}, "values": {"spontaneous_polarisation_μC_per_cm2": 98.7, "switching_barrier_upper_bound_meV_per_atom": 144, "polar_well_depth_upper_bound_meV_per_atom": 110, "ideal_switching_field_upper_bound_MV_per_cm": 57.9, "its_components_along_the_axes_μC_per_cm2": {"c": 98.7}, "quanta_between_branches_μC_per_cm2": {"c": 40.9}, "shifts_along_the_polarisation_Å": {"Pb": 0.85, "Al": 0.69, "O1": 0.13, "O2": 0.08, "O3": -0.11}, "reference_band_gap_eV": 3.72, "reference_energy_above_the_crystal_meV_per_atom": 110, "reference_structure": {"space_group": "Cmcm", "cell": {"a": 3.79, "b": 10.344, "c": 9.16}, "sites": [["Pb", "4c", 0, 0.4962, 0.25], ["Al", "8f", 0, 0.1639, 0.5539], ["O", "4a", 0, 0, 0], ["O", "4c", 0, 0.8558, 0.25], ["O", "8f", 0, 0.3143, 0.0476]]}}, "ground_state": {"method": "r²SCAN", "program": "dft", "energy_above_hull_meV_per_atom": 6, "magnetic_order": "none"}, "notes_on_the_results": {"notes": ["The path has a hump, 57% of the way from the crystal to the reference. It may be far smaller or absent on a better path, and another route could be easier. Without the hump, the barrier would be the reference's own height.", "The path has a gap at every point that was calculated.", "The search went on to far references, which take a large shear, or a shift of over 1.2 Å for some atom or 0.56 Å as a root mean square. Their paths' values are printed only for comparison, since a real crystal may well not switch by so long a route.", "A far one, in space group Cccm, lies 570 meV per atom above the crystal. Its unrelaxed path's barrier is 570 meV per atom, and it carries 24.0 μC/cm².", "A far one, in space group C2/m, lies 60.1 meV per atom above the crystal. Its unrelaxed path's barrier is 618 meV per atom, and it carries 44.5 μC/cm²."]}, "run_times": {"this_property": ["r²SCAN relaxation, 3 runs (14 atoms): from 10 s (72 k-points, 2 steps) to 21 s (48 k-points, 12 steps) on 4 vCPUs (AMD EPYC), summing to 49 s.", "r²SCAN relaxation, 4 runs (14 atoms): from 5 s (60 k-points, 2 steps) to 16 s (60 k-points, 15 steps) on 16 vCPUs (AMD EPYC), summing to 36 s.", "r²SCAN single point (14 atoms, 240 k-points): 12 s on 4 vCPUs (AMD EPYC).", "r²SCAN single point (14 atoms, 240 k-points): 10 s on 16 vCPUs (AMD EPYC).", "r²SCAN single point with band energies, 3 runs (14 atoms): from 7 s (72 k-points, bands at 83 k-points) to 16 s (120 k-points, bands at 123 k-points) on 16 vCPUs, summing to 30 s.", "r²SCAN single point with band energies, 4 runs (14 atoms): from 8 s (72 k-points, bands at 10 k-points) to 12 s (72 k-points, bands at 35 k-points) on 4 vCPUs (AMD EPYC), summing to 40 s.", "r²SCAN single point with Berry-phase polarisation, 20 runs (14 atoms): from 13 s (5×5×5 k-mesh) to 26 s (320 k-points) on 4 vCPUs (AMD EPYC), summing to 6.8 min.", "r²SCAN single point with Berry-phase polarisation, 8 runs (14 atoms, 5×5×5 k-mesh): 7 to 11 s each on 16 vCPUs (AMD EPYC), summing to 70 s.", "The learned potential PET-OMat, screening of polarisation-switching paths (14 atoms, 6 paths): 18 s on 4 vCPUs (AMD EPYC).", "Together these used 74 vCPU-minutes."]}}